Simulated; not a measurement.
{"formula": "LuAl3", "space_group": "Pm-3m", "property": "orbital make-up of the electronic states", "method": {"name": "r²SCAN, with Löwdin's projections of the states", "program": "our DFT code", "known_error": "In our tests on 61 crystals, our DFT code and VASP agreed within 0.05 eV on a centre and 1 point on a share nine times in ten, but another choice of orbitals often changes a share by 10 to 60% of itself, and typically moves a centre by 0.1 eV, or by 0.3 for an early metal's d and 0.7 for a metal's p."}, "notes": ["Our DFT code projects the states on free atoms' orbitals, made orthogonal by Löwdin's method, and our own script averages over energy, so counts and shares are approximate.", "A shell's centre is the mean energy of the middle 80% of its filled states, over all its element's atoms, and its marks are the means around their 10% and 90% points. Its count includes its share of the bonds, so a formally empty shell has one too.", "Energies are from the Fermi level, and states are counted down to −12 eV, or −17 for Lu 5d and Al 3p. A shell may have gaps between its marks, so its centre is a mean and needn't be a level. Weight in a distant band can pull a mark far out, and the centre too.", "Densities of states are of both spins, and are converged to about 5%, except beside narrow peaks and in dips. Those at the Fermi level are averaged over about 0.1 eV, so beside a steep edge they take in its tail.", "The rest of the states lies in shells that aren't named, such as most elements' outer s, or in no orbital, as between the atoms. Most metals' empty p shells aren't projected on, so their neighbours' counts and shares take in part of that weight.", "The d shell of Lu is wide enough to take in part of the neighbours' states, so its weight in the filled states and at the Fermi level can be too high.", "r²SCAN puts Lu's filled 4f levels too high, so their centre is too shallow.", "These states are calculated without spin–orbit coupling, which would split Lu 4f."], "caution": "The crystal's structure or ground state is in some doubt; see the notes after the results.", "structure": {"cell": {"a": 4.159}, "sites": [["Lu", "1a", 0, 0, 0], ["Al", "3c", 0, 0.5, 0.5]], "relaxed_in": "r²SCAN", "starting_structure": "a calculated one from the Materials Project"}, "values": {"filled_shells": {"Lu 5d": {"electrons_per_atom": 2.9, "centre_eV": -2.7, "lower_mark_eV": -6.2, "upper_mark_eV": -0.6}, "Lu 4f": {"electrons_per_atom": 14.0, "centre_eV": -4.63, "lower_mark_eV": -4.7, "upper_mark_eV": -4.6}, "Al 3p": {"electrons_per_atom": 2.0, "centre_eV": -3.56, "lower_mark_eV": -7.6, "upper_mark_eV": -1.0}}, "states_at_the_fermi_level_per_eV_per_atom": 0.28, "mean_states_per_eV_per_atom_in_ranges_from_the_fermi_level": {"−1.5 to 0 eV": 0.31, "−0.3 to 0 eV": 0.29, "0 to 0.3 eV": 0.29, "0 to 1.5 eV": 0.4}, "shares_at_the_fermi_level_percent": {"Al 3p": 45, "Lu 5d": 39, "the rest": 15}, "states_at_the_fermi_level_per_eV_per_atom_of_its_element": {"Lu 5d": 0.43, "Lu 4f": 0.005, "Al 3p": 0.17}}, "ground_state": {"method": "r²SCAN", "program": "our DFT code", "energy_above_hull_meV_per_atom": 0, "magnetic_order": "none"}, "notes_on_the_results": {"notes": ["Within 1.5 eV of the Fermi level the density of states, per eV and atom and averaged over about 0.1 eV, is highest (0.68) at +1.15 eV. Within 1.5 eV of the Fermi level it is lowest (0.25) at +0.40 eV.", "The remaining notes are on the crystal's structure and ground state.", "Learned potentials relaxed some other structures of this formula and put them higher, and DFT didn't calculate them, so one may still be lower."]}, "run_times": {"this_property": ["Our DFT code, r²SCAN single point with density of states (4 atoms, 9×9×9 k-mesh, 16×16×16 k-mesh for the density of states): 9 s on 4 vCPUs (AMD EPYC)."]}}